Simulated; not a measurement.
{"formula": "LaSbTe", "space_group": "P4/nmm", "property": "electric field gradients and quadrupole couplings", "method": {"name": "r²SCAN+rVV10", "program": "dft", "known_error": "In our tests on 74 crystals, 83 quadrupole couplings of various elements lay typically 10% from the measured ones, and within 25% four times in five, though small ones can be far off."}, "notes": ["The gradients are for atoms at rest. Vzz is the tensor's principal value of largest size. A coupling is the size of eQVzz/h, for the isotope's tabulated quadrupole moment Q (Stone, IAEA, INDC(NDS)-0833, 2021).", "Spin–orbit coupling is left out, which can move the gradients at and beside Sb and Te. In our tests it moved some heavy elements' by next to nothing, and Bi's in Bi₂Se₃ by over half."], "caution": "Some of these results are doubtful; see the notes after them.", "values": {"sites": {"La": {"Vzz_1e21_V_per_m2": 2.6, "asymmetry": 0.0, "isotope": "139La", "quadrupole_coupling_size_MHz": 12.9, "highest_NQR_line_MHz": 2.77}, "Sb": {"Vzz_1e21_V_per_m2": -47.0, "asymmetry": 0.0, "Vzz_axis": "along c", "isotope": "121Sb", "quadrupole_coupling_size_MHz": 617, "highest_NQR_line_MHz": 185}, "Te": {"Vzz_1e21_V_per_m2": null}}}, "structure": {"origin_choice": 2, "cell": {"a": 4.397, "c": 9.638}, "sites": [["La", "2c", 0.25, 0.25, 0.2774], ["Sb", "2a", 0.75, 0.25, 0], ["Te", "2c", 0.25, 0.25, 0.6273]], "relaxed_in": "r²SCAN+rVV10", "starting_structure": "a calculated one from the Materials Project"}, "ground_state": {"method": "r²SCAN+rVV10", "program": "dft", "energy_above_hull_meV_per_atom": 0, "magnetic_order": "none"}, "notes_on_the_results": {"notes": ["In 10²¹ V/m², Vzz comes out as −2.02 (asymmetry 0.00) at Te. That isn't given as a value, since it changes much with the k-points.", "By Löwdin's projections, Sb's p orbital along the axis of Vzz holds 1.42 electrons, and the two across it 0.98 each on average. These counts move charge from anions to cations, so they compare only between sites with like neighbours, and to about 0.03 electron. They can explain a change of tens of percent in a gradient, but no smaller one.", "At La, a coarser mesh of k-points may change the gradient by up to a quarter, or by 0.04 × 10²¹ V/m² where it is small."]}, "run_times": {"this_property": ["r²SCAN+rVV10 single point with electric field gradients (6 atoms, 2,028 k-points): 13 s on 16 vCPUs (AMD EPYC).", "r²SCAN+rVV10 single point with electric field gradients (6 atoms, 1,000 k-points): 12 s on 4 vCPUs (AMD EPYC).", "r²SCAN+rVV10 single point (6 atoms, 486 k-points): 11 s on 4 vCPUs (AMD EPYC).", "Together these used 5.0 vCPU-minutes."]}}